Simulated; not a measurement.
{"formula": "LaGaO3", "space_group": "Pnma", "property": "relaxed structure and ground state", "method": {"name": "PBE+D3", "program": "dft", "in_general": "The crystal is relaxed with density functional theory in a plane-wave PAW code, using PBE+D3, with spin. That is PBE, a GGA functional, with the D3(BJ) correction for dispersion forces. DFT starts from a learned potential's guess (PET-MAD or PET-OMat) where that lies near the starting structure, and from the starting structure too where the guess goes far. A few collinear magnetic orders are tried wherever a moment survives, and the relaxation keeps the starting symmetry unless such an order lowers it. All this is at 0 K, for perfectly ordered crystals, without zero-point energy, spin–orbit coupling or a Hubbard U."}, "structure": {"cell": {"a": 5.536, "b": 7.82, "c": 5.531}, "sites": [["La", "4c", 0.0297, 0.25, 0.4931], ["Ga", "4a", 0, 0, 0], ["O", "4c", -0.0128, 0.25, 0.9252], ["O", "8d", 0.218, 0.5402, 0.7187]], "relaxed_in": "PBE+D3", "starting_structure": "a measured one from the Crystallography Open Database", "before_relaxation": {"space_group": "Pnma", "cell": {"a": 5.49, "b": 7.771, "c": 5.523}, "sites": [["La", "4c", 0.0175, 0.25, 0.4964], ["Ga", "4a", 0, 0, 0], ["O", "4c", 0.005, 0.25, 0.9335], ["O", "8d", 0.219, 0.5371, 0.72]]}}, "values": {"volume_Å3_per_atom": 11.97, "density_g_per_cm3": 7.12, "formation_energy_eV_per_atom": -2.756, "band_gap_eV": 3.55, "least_direct_gap_eV": 3.67, "magnetic_order": "none"}, "measured": ["Measured at an unlisted temperature: a = 5.490 Å, b = 7.771 Å and c = 5.523 Å (Vasylechko et al., Materials Research Bulletin 35, 333, 2000; COD 1526869). The relaxed volume is 1.6% larger. In the measured cell, the relaxed fractional coordinates put every atom within 0.11 Å of its measured place."], "notes_on_the_results": {"notes": ["Relaxed LaGaO₃: space group Pnma, 20 atoms in the primitive cell, 11.97 Å³ per atom, 7.12 g/cm³", "Neighbours: La has 9 O at 2.40 to 3.04 Å [1 more O at 3.15 Å]. Ga has 6 O (2 at 1.99 and 4 at 2.00 Å) [GaO₆ octahedron]. O1 has 2 Ga at 2.00 Å (156° apart) and 3 La (1 at 2.40, 1 at 2.57 and 1 at 3.04 Å). O2 has 2 Ga at 1.99 and 2.00 Å (157° apart) and 3 La (1 at 2.44, 1 at 2.64 and 1 at 2.79 Å). The shortest La–Ga distance is 3.26 Å, La–La 3.86 Å and Ga–Ga 3.91 Å.", "Formation energy: −2.756 eV per atom, from double hcp La (space group P6_3/mmc), α-Ga (space group Cmce) and O₂ molecules.", "Magnetism: no moments survive from a start with parallel spins.", "Band gap (PBE+D3): 3.55 eV, indirect, from the zone-boundary point k = (0.5, 0, 0.5) to Γ. The least direct gap is 3.67 eV, at Γ. Here k is in the reciprocal axes of the conventional cell."]}, "run_times": {"this_calculation": ["PBE+D3 single point, 2 runs (20 atoms): 12 s (36 k-points, spin-polarised) and 14 s (150 k-points) on 4 vCPUs (Intel Xeon).", "PBE+D3 relaxation (20 atoms, 36 k-points, 8 steps): 50 s on 4 vCPUs (Intel Xeon).", "PBE+D3 single point with band energies, 2 runs (20 atoms, 36 k-points): 8 s (bands at 15 k-points) and 22 s (bands at 75 k-points) on 4 vCPUs (AMD EPYC).", "s-dftd3, D3 dispersion energies at several volumes (20 atoms): 1 s on 4 vCPUs (AMD EPYC).", "Together these used 7.1 vCPU-minutes."]}}